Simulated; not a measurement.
{"formula": "BaNi2Sn2", "space_group": "C2/m", "property": "plasma frequency and Fermi velocity", "method": {"name": "r²SCAN", "program": "The DFT code and BoltzTraP2 26.3.1", "known_error": "In our tests on 28 metals, its plasma frequencies missed the measured ones by 13% in the median and were mostly too high, most of all in the magnets Fe and FeSn, at 1.7 and 2.6 times the measured."}, "notes": ["BoltzTraP2 interpolated the bands from 1429 irreducible k-points. The sums over the Fermi surface are at 300 K, without spin–orbit coupling. The plasma frequency is Drude's, unscreened. All electrons are taken to have one mean free path λ, which isn't calculated. Correlations that make electrons heavier are left out."], "values": {"plasma_frequency_eV": 3.89, "rms_fermi_velocity_1e5_m_per_s": 5.15, "resistivity_times_mean_free_path_1e-16_ohm_m2": 17.6, "lowest_plasma_frequency_eV": 3.3, "highest_plasma_frequency_eV": 4.68, "resistivity_times_mean_free_path_along_best_axis_1e-16_ohm_m2": 11.7, "resistivity_times_mean_free_path_along_worst_axis_1e-16_ohm_m2": 23.8}, "structure": {"cell": {"a": 11.752, "b": 4.399, "c": 4.729, "beta": 107.39}, "sites": [["Ba", "2a", 0, 0, 0], ["Ni", "4i", 0.2507, 0, 0.8408], ["Sn", "4i", 0.3371, 0, 0.3963]], "relaxed_in": "r²SCAN", "starting_structure": "a calculated one, made by putting other elements into a structure from the Materials Project or the Crystallography Open Database and relaxing it with the learned potential PET-OMat"}, "ground_state": {"method": "r²SCAN", "program": "dft", "energy_above_hull_meV_per_atom": 30, "magnetic_order": "none"}, "notes_on_the_results": {"notes": ["The plasma frequency is 4.68 eV along b, 3.54 normal to the bc plane and 3.30 along c, with a root mean square of 3.89. On their own k-mesh, these sums have 0.51 states per eV and atom at the Fermi level.", "The resistivity times λ is 11.7 × 10⁻¹⁶ Ω m² along b, 22.9 at 6° from the normal to the ab plane and 23.8 at 6° from a, with a harmonic mean of 17.6."]}, "run_times": {"this_property": ["r²SCAN single point with band energies (5 atoms, 405 k-points, bands at 208 k-points): 19 s on 4 vCPUs (AMD EPYC).", "r²SCAN single point with band energies, 4 runs (5 atoms, 405 k-points): from 7 s (bands at 512 k-points) to 28 s (bands at 320 k-points) on 16 vCPUs, summing to 53 s.", "BoltzTraP2, band interpolation and Boltzmann transport, 3 runs (5 atoms, 4 bands): from 5 s (512 irreducible k-points) to 11 s (1,429 irreducible k-points) on 4 vCPUs (AMD EPYC), summing to 22 s.", "Together these used 17 vCPU-minutes."]}}